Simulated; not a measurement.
{"formula": "CaZrBi", "space_group": "I4/mmm", "property": "plasma frequency and Fermi velocity", "method": {"name": "r²SCAN+rVV10", "program": "The DFT code and BoltzTraP2 26.3.1", "known_error": "In our tests on 28 metals, its plasma frequencies missed the measured ones by 13% in the median and were mostly too high, most of all in the magnets Fe and FeSn, at 1.7 and 2.6 times the measured."}, "notes": ["BoltzTraP2 interpolated the bands from 840 irreducible k-points. The sums over the Fermi surface are at 300 K, without spin–orbit coupling. The plasma frequency is Drude's, unscreened. All electrons are taken to have one mean free path λ, which isn't calculated. Correlations that make electrons heavier are left out."], "caution": "The crystal's structure or ground state is in some doubt; see the notes after the results.", "structure": {"cell": {"a": 4.425, "c": 16.976}, "sites": [["Ca", "4e", 0, 0, 0.172], ["Zr", "4c", 0, 0.5, 0], ["Bi", "4e", 0, 0, 0.3685]], "relaxed_in": "r²SCAN+rVV10", "starting_structure": "a calculated one from the Open Quantum Materials Database"}, "values": {"plasma_frequency_eV": 3.16, "rms_fermi_velocity_1e5_m_per_s": 3.74, "resistivity_times_mean_free_path_1e-16_ohm_m2": 21.5, "lowest_plasma_frequency_eV": 1.62, "highest_plasma_frequency_eV": 3.7, "resistivity_times_mean_free_path_along_best_axis_1e-16_ohm_m2": 15.9, "resistivity_times_mean_free_path_along_worst_axis_1e-16_ohm_m2": 72.6}, "ground_state": {"method": "r²SCAN+rVV10", "program": "dft", "energy_above_hull_meV_per_atom": 61, "magnetic_order": "none"}, "notes_on_the_results": {"notes": ["The plasma frequency is 3.70 eV in the ab plane and 1.62 along c, with a root mean square of 3.16. On their own k-mesh, these sums have 0.76 states per eV and atom at the Fermi level.", "The resistivity times λ is 15.9 × 10⁻¹⁶ Ω m² in the ab plane and 72.6 along c, with a harmonic mean of 21.5.", "The remaining notes are on the crystal's structure and ground state.", "Another structure of this formula, one from OQMD in space group P4/nmm, lies 52 meV per atom below the crystal."]}, "run_times": {"this_property": ["r²SCAN+rVV10 single point with band energies (6 atoms, 400 k-points, bands at 60 k-points): 15 s on 4 vCPUs (Intel Xeon).", "r²SCAN+rVV10 single point with band energies, 6 runs (6 atoms, 400 k-points): from 8 s (bands at 157 k-points) to 17 s (bands at 840 k-points) on 16 vCPUs (AMD EPYC), summing to 62 s.", "BoltzTraP2, band interpolation and Boltzmann transport, 4 runs (6 atoms, 4 bands): from 3 s (60 irreducible k-points) to 7 s (840 irreducible k-points) on 4 vCPUs (Intel Xeon), summing to 16 s.", "Together these used 19 vCPU-minutes."]}}